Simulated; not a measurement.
{"property": "energy of a planar fault", "host": "MoSi2", "host_structure": "C11b", "fault": "stacking fault on (1 1 0), with a shift of 1/4[1 -1 1]", "condition": "+2% of biaxial strain", "series": ["The stacking fault on (1 1 0), with a shift of 1/4[1 -1 1] in C11b MoSi2, by biaxial strain"], "definition": "The energy is the excess over the perfect crystal, for each unit of the fault's area. The strain lies in the fault's plane, and the crystal is free along the normal.", "method": "r²SCAN, with plane waves and PAW, in a periodic cell of 33 atoms with no vacuum, and one fault in its 25 Å. Its structure was searched for in the unstrained neutral crystal. The learned potential PET-MAD relaxed 4 shaken starts, and 4 in cells doubled in the plane. r²SCAN relaxed the ideal structure, the potential's lowest and a shake of the best, with the atoms and the cell's third vector free. No atom was added or removed. The best was then shaken and relaxed again with the biaxial strain, so a quite different form that this favours would be missed. The plane waves faded out smoothly about a cutoff of 450 eV, with Gaussian smearing of 0.2 eV, and energies are taken to zero width. It was relaxed on 9×9×2 (generalised) k-points, and its energy is on 18×18×4 (generalised). The DFT code's search for lower electronic states ran on each final structure, on the coarser mesh, and included magnetic ones. PBEsol, RPBE and LDA repeated it as single points on r²SCAN's structures, at 300, 300 and 300 eV. The structures were scaled by 0.998 for PBEsol, 1.010 for RPBE and 0.993 for LDA, which brings the pure host to that functional's own volume. There is no spin–orbit coupling, and no vibration or temperature. Neighbours are listed out to 3.14 Å, or to 1.22 times the nearest one's distance if that is more.", "known_errors": "This method missed its check against measurements. On 15 faults in eight ordered metals the median error was 41% (57 mJ/m²), 13 were too high, seven of them twofold or more, and only 52 of 75 pairs were in the right order. Cells half as long again moved 14 faults' energies by 1.2 mJ/m² (0.5%) on average, and at most by 9 (2.5%). A search with about three times the starts changed none of 19 boundaries drawn at random. A metal's expansion is an estimate, corrected by the finer mesh's stress and a guessed stiffness, and can differ by 0.05 Å from its relaxed structure's. The effect of strain or of carriers hasn't been checked against measurements.", "fault_energy_mJ_per_m2": {"r2SCAN": 215, "PBEsol": 187, "RPBE": 182, "LDA": 186}, "agreement": "The methods agree on the sign. They span 33, or 17% of their mean size.", "at_the_fault_r2SCAN": {"energy_for_each_cell_of_the_plane_meV": 246.6, "area_of_that_cell_ang2": 18.42, "on_the_coarser_mesh_mJ_per_m2": 212, "expansion_along_the_normal_ang": -0.11, "nearest_inequivalent_atoms": [{"element": "Si", "height_ang": -3.32, "neighbours_ang": "2 Mo at 2.591, 1 Si at 2.597, 1 Si at 2.609, 1 Si at 2.637, 1 Mo at 2.649, 1 Mo at 2.655, 1 Mo at 2.683, 1 Si at 2.683, 1 Si at 2.695", "bader_charge_e": -0.1}, {"element": "Mo", "height_ang": -3.3, "neighbours_ang": "2 Si at 2.587, 2 Si at 2.614, 2 Si at 2.649, 2 Si at 2.655, 2 Si at 2.683", "bader_charge_e": 0.21}, {"element": "Si", "height_ang": -1.09, "neighbours_ang": "1 Si at 2.557, 1 Mo at 2.560, 1 Mo at 2.587, 1 Si at 2.597, 1 Si at 2.613, 1 Mo at 2.640, 1 Mo at 2.657, 1 Si at 2.681, 1 Mo at 2.690, 1 Si at 2.694", "bader_charge_e": -0.1}, {"element": "Mo", "height_ang": -1.08, "neighbours_ang": "2 Si at 2.560, 2 Si at 2.590, 2 Si at 2.640, 2 Si at 2.657, 2 Si at 2.690", "bader_charge_e": 0.18}]}, "perfect_crystal_r2SCAN": {"space_group": "I4/mmm (139)", "unstrained_cell_to_which_the_indices_refer": {"a_ang": 3.202, "b_ang": 3.202, "c_ang": 7.818, "alpha": 90.0, "beta": 90.0, "gamma": 90.0}, "bulk_modulus_at_fixed_shape_and_sites_GPa": 222, "stress_xx_yy_zz_GPa_tension_positive": [10.4, 9.9, 0.0], "atoms": [{"element": "Mo", "neighbours_ang": "4 Si at 2.602, 4 Si at 2.654, 2 Si at 2.680", "bader_charge_e": 0.2}, {"element": "Si", "neighbours_ang": "2 Mo at 2.602, 1 Si at 2.615, 2 Si at 2.635, 2 Mo at 2.654, 1 Mo at 2.680, 2 Si at 2.686", "bader_charge_e": -0.1}]}, "structure_r2SCAN": {"space_group": "C2/m (12)", "cell_ang": [[4.608, 0.0, 0.0], [2.293, 3.997, 0.0], [-2.304, 0.0, 24.633]], "atoms_ang": ["Mo 3.452 2.000 1.195", "Si 1.133 0.657 1.193", "Si 5.772 3.343 1.193", "Mo 0.002 0.002 3.447", "Si 4.583 2.655 3.442", "Si 2.322 1.346 3.442", "Mo 3.452 2.000 5.699", "Si 1.130 0.655 5.691", "Si 5.775 3.345 5.691", "Mo 0.002 0.002 7.957", "Si 4.580 2.657 7.939", "Si 2.325 1.343 7.939", "Mo 3.452 2.000 10.176", "Si 1.177 0.660 10.166", "Si 1.120 3.340 10.166", "Mo 1.149 2.000 12.346", "Si 3.481 0.660 12.356", "Si 3.424 3.340 12.356", "Mo 2.306 0.002 14.565", "Si 2.276 2.657 14.583", "Si 0.021 1.343 14.583", "Mo 1.149 2.000 16.823", "Si -1.174 0.655 16.831", "Si 3.471 3.345 16.831", "Mo 2.306 0.002 19.076", "Si 2.279 2.655 19.080", "Si 0.018 1.346 19.080", "Mo 1.149 2.000 21.327", "Si -1.171 0.657 21.329", "Si 3.468 3.343 21.329", "Mo 2.306 0.002 23.578", "Si 2.280 2.655 23.578", "Si 0.017 1.345 23.578"]}, "run_times": ["r²SCAN relaxation of the perfect crystal, in the DFT code (3 atoms): 56 s on 8 vCPUs (AMD EPYC).", "a search of a boundary's structures on the learned potential PET-MAD (33 atoms): 34 s on 16 vCPUs (Intel Xeon).", "r²SCAN relaxation of a fault, with single points of it and of the perfect crystal, in the DFT code (33 atoms): 749 s on 16 vCPUs (AMD EPYC).", "r²SCAN relaxation of a fault under its strain or carriers, with single points of it and of the perfect crystal, in the DFT code (33 atoms): 657 s on 16 vCPUs (AMD EPYC).", "PBEsol search for the perfect crystal's volume, in the DFT code (3 atoms): 12 s on 8 vCPUs (AMD EPYC).", "PBEsol single points on r²SCAN's structures, in the DFT code (33 atoms): 462 s on 16 vCPUs (Intel Xeon).", "RPBE search for the perfect crystal's volume, in the DFT code (3 atoms): 15 s on 8 vCPUs (AMD EPYC).", "RPBE single points on r²SCAN's structures, in the DFT code (33 atoms): 370 s on 16 vCPUs (Intel Xeon).", "LDA search for the perfect crystal's volume, in the DFT code (3 atoms): 12 s on 8 vCPUs (AMD EPYC).", "LDA single points on r²SCAN's structures, in the DFT code (33 atoms): 166 s on 16 vCPUs (Intel Xeon)."]}